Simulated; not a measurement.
{"formula": "Sc3MoAl8", "space_group": "R3m", "property": "plasma frequency and Fermi velocity", "method": {"name": "r²SCAN", "program": "The DFT code and BoltzTraP2 26.3.1", "known_error": "In our tests on 28 metals, its plasma frequencies missed the measured ones by 13% in the median and were mostly too high, most of all in the magnets Fe and FeSn, at 1.7 and 2.6 times the measured."}, "notes": ["BoltzTraP2 interpolated the bands from 290 irreducible k-points. The sums over the Fermi surface are at 300 K, without spin–orbit coupling. The plasma frequency is Drude's, unscreened. All electrons are taken to have one mean free path λ, which isn't calculated. Correlations that make electrons heavier are left out."], "structure": {"cell": {"a": 5.232, "c": 25.781}, "sites": [["Sc", "3a", 0, 0, 0], ["Sc", "3a", 0, 0, 0.1259], ["Sc", "3a", 0, 0, 0.5048], ["Mo", "3a", 0, 0, 0.6251], ["Al", "3a", 0, 0, 0.3138], ["Al", "3a", 0, 0, 0.8142], ["Al", "9b", 0.166, 0.834, 0.8992], ["Al", "9b", 0.1672, 0.8328, 0.3953]], "relaxed_in": "r²SCAN", "starting_structure": "a calculated one from the Alexandria database"}, "values": {"plasma_frequency_eV": 1.91, "rms_fermi_velocity_1e5_m_per_s": 2.3, "resistivity_times_mean_free_path_1e-16_ohm_m2": 32.3, "lowest_plasma_frequency_eV": 1.09, "highest_plasma_frequency_eV": 2.21, "resistivity_times_mean_free_path_along_best_axis_1e-16_ohm_m2": 24.3, "resistivity_times_mean_free_path_along_worst_axis_1e-16_ohm_m2": 94.6}, "ground_state": {"method": "r²SCAN", "program": "dft", "energy_above_hull_meV_per_atom": 71, "magnetic_order": "none"}, "notes_on_the_results": {"notes": ["The plasma frequency is 2.21 eV in the ab plane and 1.09 along c, with a root mean square of 1.91. On their own k-mesh, these sums have 0.45 states per eV and atom at the Fermi level.", "The resistivity times λ is 24.3 × 10⁻¹⁶ Ω m² in the ab plane and 94.6 along c, with a harmonic mean of 32.3."]}, "run_times": {"this_property": ["r²SCAN single point with band energies (12 atoms, 256 k-points, bands at 48 k-points): 18 s on 4 vCPUs (Intel Xeon).", "r²SCAN single point with band energies, 4 runs (12 atoms, 256 k-points): from 6 s (bands at 132 k-points) to 20 s (bands at 320 k-points) on 16 vCPUs (AMD EPYC), summing to 51 s.", "BoltzTraP2, band interpolation and Boltzmann transport, 3 runs (12 atoms, 5 bands): from 2 s (48 irreducible k-points) to 3 s (132 irreducible k-points) on 4 vCPUs (AMD EPYC), summing to 7 s.", "Together these used 15 vCPU-minutes."]}}